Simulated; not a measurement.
{"formula": "Ba2Bi2O5", "space_group": "P2_1/c", "property": "point defect", "of": {"defect": "O vacancy", "site": ["O", "4e", 0.3089, 0.7313, 0.961]}, "method": {"name": "r²SCAN supercell at one k-point, searched from several starting structures in PBEsol, corrected for its size, and set against HSE06's band edges, with the energies of the states that are stable or nearly so from a larger supercell of 108 atoms", "program": "VASP 6.6.1, with our DFT code for the band edges and the permittivity, and pydefect 0.10.1 for the correction", "known_error": "Seven anion vacancies' levels were 0.6 eV from measured ones on average; formation energies were 0.5 eV off for Schottky and Frenkel pairs, nearly all in halides, and a like calculation of neutral oxygen vacancies was 0.8 eV off; those tests had no larger supercell."}, "notes": ["The remaining notes are on the crystal's structure and ground state.", "With spin–orbit coupling a gap in r²SCAN is usually too narrow, so it needn't be nearer the real one than the gap without."], "caution": "Some of these results are doubtful; see the notes after them.", "structure": {"cell": {"a": 7.415, "b": 7.543, "c": 6.167, "beta": 100.4}, "sites": [["Ba", "4e", 0.3664, 0.0759, 0.2243], ["Bi", "4e", 0.1293, 0.6199, 0.2298], ["O", "2a", 0, 0, 0], ["O", "4e", 0.3089, 0.7313, 0.961], ["O", "4e", 0.3138, 0.0874, 0.7567]], "relaxed_in": "r²SCAN", "starting_structure": "a calculated one from the Materials Project"}, "values": {"host_band_gap_eV": 2.94, "stable_charges": [2, 0], "further_charges_may_be_stable": true, "transition_levels": [{"charges": "+2/0", "above_valence_band_eV": 2.04, "below_conduction_band_eV": 0.9}], "formation_energy_with_fermi_level_at_valence_band_top_eV": {"+2": -3.1, "0": 0.98}, "formation_energy_with_fermi_level_in_mid_gap_eV": -0.16, "growth_for_these_energies": {"favours_the_defect": "most", "chemical_potentials_from_elements_at_0_K_eV": {"O": -2.53}, "in_equilibrium_with": ["elemental Bi", "solid Ba₃Bi₂O₆ (structure by analogy)"]}, "opposite_growth": {"chemical_potentials_from_elements_at_0_K_eV": {"O": -1.13}, "in_equilibrium_with": ["solid BaBiO₃ from the Materials Project"], "adds_to_formation_energy_eV": 1.4}}, "ground_state": {"method": "r²SCAN", "program": "our DFT code", "energy_above_hull_meV_per_atom": 0, "magnetic_order": "none"}, "notes_on_the_results": {"notes": ["Charges from +2 to 0 were calculated, in a supercell of 54 atoms whose images lie 9.7 Å apart. There, at one mean-value k-point, away from Γ, VASP relaxed 20 defect structures with PBEsol, and then, with r²SCAN, the best at each charge that the defect held. A relaxation stops, often at its first step in the second functional, once it is predicted to gain under 4 meV more in the first or 8 meV in the second, and that gain is counted. One that runs out of steps may have up to 50 meV left. The size correction (after Kumagai and Oba) uses a static permittivity of 16 to 69 by axis. Each of three sites of O had its own search through the charges. The numbers here are for the site O2, on which the defect costs least in r²SCAN, to within 0.1 eV, in mid-gap.", "Aligned by the mean electrostatic potential, HSE06's valence-band top lies 0.47 eV below r²SCAN's, and its conduction-band bottom 0.16 eV above r²SCAN's, whose gap is 2.31 eV with the supercell's settings. These values leave out spin–orbit coupling, which narrows the ground state's gap by 0.12 eV. Unless it is said below, a deep level stays put while those edges move, so its depth changes by that edge's shift.", "With r²SCAN, VASP also relaxed the states that are stable or nearly so in a larger supercell, of 108 atoms whose images lie 12.9 Å apart, and corrected them likewise. That changed their energies by +0.05 eV at +2, 0.00 eV at +1, +0.02 eV at +1 with the electron trapped and 0.00 eV at 0. The results include those changes, while the structures, the relaxation that follows a capture and any other state's energy are the first cell's. Counting from the valence-band top, the first cell alone gave (+2/0) at 2.06 eV.", "The level (+2/0) takes more than one electron at once (negative U), and there the charge +1 lies 0.18 eV higher with its electron self-trapped (and its self-interaction taken out).", "At a charge of +2, one O atom nearby moves 3.2 Å, into the empty site (so that the vacancy is then on that atom's site), and then has 2 Bi at 2.09 to 2.47 Å and 2 Ba at 2.78 to 2.93 Å. At a charge of 0, its 2 nearest Bi (at first 2.09 to 2.45 Å away) move by under 0.05 Å on average.", "The following capture's numbers are only for information, and aren't settled, since one of its two states is never stable. At a charge of +1 the defect can capture a hole from the valence-band top, which frees 2.22 eV. The atoms then move, by 4.5 amu^½ Å in mass-weighted distance, and give 1.00 eV to phonons, so the emission peaks at 1.21 eV. Of that relaxation, 0.30 eV is the correction for the cell's size, mostly for the ions' polarisation beyond it. The motion and its forces are only those within the cell. By the forces that set off that motion, the phonons' mean energy is 37 meV, and so the Huang–Rhys factor is 27. That makes the band 0.46 eV wide at half its height in the cold, and 0.58 eV at 300 K. The two states' parabolas cross 0.37 eV up, which is the classical barrier to capture without light. Any error in HSE06's gap passes into these energies. This capture is at the level (+2/+1), 2.22 eV above the valence-band top and 0.72 eV below the conduction-band bottom. That isn't among the levels above, since the state at a charge of +1 misses being stable by 0.18 eV where it comes nearest. In that state the electron traps itself. 44% of its orbital is on one Bi, with 14% on one O nearby. The Bi's 3 bonds to O, of 2.09 to 2.16 Å, change by between −0.01 and +0.33 Å. The Bi moves 0.27 Å relative to those neighbours.", "No run was made at a negative charge, since the search stops where PBEsol shows no level of the defect's own for more electrons, so such a state isn't ruled out.", "The levels on the other sites are only for information, and are from r²SCAN's energies in the first supercell, counted from HSE06's valence-band top. On O1 it costs 0.04 eV more in mid-gap, and has (+2/+1) at 2.23 eV; (+1/0) unsettled at 2.54 eV. On O3 it costs 0.83 eV more in mid-gap, and has (+2/0) at 1.81 eV. Another site is within 0.1 eV of the cheapest somewhere in the gap, and its donor level may differ from the reported site's by over 0.25 eV, so the real crystal may have both sites' levels.", "With the Fermi level at the valence-band top, the formation energy is −0.88 eV at a charge of +1. By these runs that charge is never stable.", "O₂ is taken as no richer than at 1000 K and 1 bar, and all else is at 0 K. With the Fermi level less than 1.55 eV above the valence-band top its energy is below zero, so it would form until it had pushed the Fermi level back.", "At a charge of +2 the vacancy has moved from the site that is named to a neighbouring one, which may be of another kind. Only the nearest neighbours are listed, so longer bonds may be left out. An element's sites are numbered in the order in which the structure lists them. In such a compound of Bi, HSE06's gap may be too wide as well as too narrow, and the levels' depths err with it. The edges' error also passes into the formation energies of charged states, and of those with a shallow or localised carrier.", "The remaining notes are on the crystal's structure and ground state.", "Learned potentials relaxed some other structures of this formula and put them higher, and DFT didn't calculate them, so one may still be lower.", "Without spin–orbit coupling, a wide gap in r²SCAN of an oxide of Bi is typically within about 10% of the measured edge of absorption."]}, "run_times": {"this_property": ["Our DFT code, r²SCAN single point (18 atoms, 36 k-points): 12 s on 4 vCPUs (AMD EPYC).", "Our DFT code, HSE06 single point with band energies (18 atoms, 36 k-points, bands at 6 k-points): 2.6 min on 16 vCPUs (AMD EPYC).", "Our DFT code, r²SCAN single point with band energies (18 atoms, 60 k-points, bands at 4 k-points): 21 s on 4 vCPUs (AMD EPYC).", "Our DFT code, r²SCAN DFPT Γ-point phonons, permittivity and Born charges with their ground state (18 atoms, 48 k-points, further k-points of its own for the field's response): 74 s on 16 vCPUs (AMD EPYC).", "Our DFT code, r²SCAN DFPT Γ-point phonons with their ground state (18 atoms, 160 k-points): 1.9 min on 16 vCPUs (AMD EPYC).", "pydefect, finite-size charge corrections, 32 runs: 2 to 8 s each on 4 vCPUs (AMD EPYC), summing to 1.9 min.", "Its runs, timed or not, include those on the perfect crystal, and any on an element, but not those behind its hull of competing phases."]}}